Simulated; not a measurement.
{"formula": "Ag2SnTe3", "space_group": "Cmc2_1", "property": "refractive index and optical absorption", "method": {"name": "r²SCAN with spin–orbit coupling, by independent particles, with the shift that would give HSE06's gap without the coupling, and without excitons, local fields or phonons", "program": "dft"}, "notes": ["Optical spectrum by independent particles, in the DFT code with r²SCAN and spin–orbit coupling, on the structure that r²SCAN+rVV10 relaxed, without excitons, local fields or phonons. Each transition is smeared by 0.1 eV, which limits how well an onset is placed.", "The remaining notes are on the crystal's structure and ground state.", "The ground state's two gaps alone don't show whether spin–orbit coupling has inverted the bands.", "r²SCAN+rVV10 puts Cu's and Ag's filled d levels too high, so such a compound's gap is typically 0.6 to 1.1 eV too narrow, and can close.", "With spin–orbit coupling a gap in r²SCAN+rVV10 is usually too narrow, unless the bands are inverted, so it needn't be nearer the real one than the gap without."], "caution": "Some of these results are doubtful; see the notes after them.", "values": {"refractive_index_at_589_nm": null, "onset_of_direct_absorption_at_1_per_μm_eV": null}, "structure": {"cell": {"a": 13.549, "b": 7.816, "c": 7.472}, "sites": [["Ag", "8b", 0.1654, 0.1611, 0], ["Sn", "4a", 0, 0.3297, 0.4764], ["Te", "4a", 0, 0.3265, 0.8597], ["Te", "8b", 0.1693, 0.17, 0.369]], "relaxed_in": "r²SCAN+rVV10", "starting_structure": "a calculated one from the Open Quantum Materials Database"}, "ground_state": {"method": "r²SCAN+rVV10", "program": "dft", "energy_above_hull_meV_per_atom": 48, "magnetic_order": "none"}, "notes_on_the_results": {"notes": ["Since the unshifted direct gap with the coupling is so narrow, none of the figures in these notes is given as a value.", "Every transition is moved up by 0.36 eV, which without the coupling would make the least direct gap 0.61 eV, as in HSE06. The coupling narrows r²SCAN's least direct gap by 0.16 eV, to 0.09 eV, which the shift makes 0.45 eV. It narrows r²SCAN's band gap by 0.18 eV, and the same change turns the 0.61 eV in HSE06 into 0.44 eV.", "Averaged over polarisations, absorption reaches 1 per μm (10⁴ cm⁻¹) at 0.45 eV, which is 0.02 eV above the band gap of 0.44 eV, and 10 per μm at 1.28 eV. At 589 nm (2.10 eV) it is 18 per μm.", "All polarisations reach 1 per μm together, at 0.45 eV.", "Up to 7 eV, the mean ε₂ has peaks of 6.7 at 1.6 eV, 9.3 at 3.9 eV and 8.4 at 5.5 eV.", "With the ions held, the mean permittivity is 13.27 in the static limit, for a long-wave index of 3.64 and a birefringence of 0.324. At 589 nm the mean refractive index is 3.14 (3.19 along a, 3.06 along b and 3.17 along c), with a birefringence of 0.125. That photon's energy lies above the direct gap, so the index there is the real part of a complex one, and can change fast with the wavelength. The mean index doesn't rise from 656 nm to 486, where it is 3.10 and 3.05, so it has no Abbe number.", "Sunlight (AM1.5G) offers 66.8 mA/cm² above the band gap of 0.44 eV, of which a film 500 nm thick on a mirror, with no reflection at its front, absorbs 66.2. With only the radiative loss of a perfect absorber with that gap, the film's efficiency would be 11.4%.", "Without the coupling, by the same functional and shift, absorption would reach 1 per μm at 0.61 eV, which is at its band gap of 0.61 eV; the spread between polarisations would be 0.09 eV; at 589 nm the absorption would be 17 per μm and the index 3.13; the film's efficiency would be 19.1%.", "The shift exceeds the unshifted direct gap with the coupling, so the strength of the absorption near the edge is uncertain. The coupling could be strong enough here to have inverted the bands, which this crystal's symmetry wouldn't show. If it has, this isn't an ordinary insulator's spectrum. With the coupling the unshifted direct gap is under 0.15 eV. In this sum one k-point at so narrow a gap stands for its whole cell of the mesh, or is missed, so the absorption near the edge and the permittivity can be out several times over.", "The remaining notes are on the crystal's structure and ground state.", "Another structure of this formula, one built by analogy in space group Cc, lies 9 meV per atom below the crystal."], "on_the_method": {"known_error": "Our tests don't cover a spectrum that fails its checks."}}, "run_times": {"this_property": ["r²SCAN single point, 2 runs (12 atoms): 14 s (3×3×3 k-mesh) and 23 s (90 k-points) on 4 vCPUs (AMD EPYC).", "r²SCAN single point with band energies (12 atoms, 72 k-points, bands at 76 k-points): 23 s on 16 vCPUs (AMD EPYC).", "r²SCAN single point with band energies, 2 runs (12 atoms, 72 k-points, bands at 4 k-points): 22 to 23 s each on 4 vCPUs (AMD EPYC).", "HSE06 single point with band energies, 2 runs (12 atoms, 36 k-points, bands at 4 k-points): 74 to 78 s each on 16 vCPUs (AMD EPYC).", "HSE06 single point (12 atoms, 36 k-points): 2.4 min on 16 vCPUs (AMD EPYC).", "r²SCAN+SOC single point with band energies (12 atoms, 36 k-points, with a search for the band edges over many further k-points): 41 s on 16 vCPUs (AMD EPYC).", "r²SCAN+SOC ground state and band symmetries (12 atoms, 4×4×4 k-mesh): 2.4 min on 16 vCPUs (AMD EPYC).", "r²SCAN+SOC single point with independent-particle optics (12 atoms, 162 k-points, 1,296-point k-mesh for the optics, 138 empty bands): 43 min on 32 vCPUs (AMD EPYC).", "r²SCAN single point with independent-particle optics (12 atoms, 162 k-points, 1,296-point k-mesh for the optics, 69 empty bands): 5.9 min on 16 vCPUs (AMD EPYC).", "r²SCAN single point with independent-particle optics (12 atoms, 96 k-points, 69 empty bands): 21 min on 4 vCPUs (AMD EPYC).", "Together these used 28 vCPU-hours."]}}